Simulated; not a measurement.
{"series": "Loss of OtBu from M(OMe)3(OtBu) as a radical, in the gas", "what_changes": "the central atom, M", "about": "These values are gathered from the members' own records, and the series may have further members that aren't given here. A pair of members is compared in the methods that have both. The methods disagree on it if two put it in opposite orders, each by more than any stated margin, and it's otherwise too close to tell if one is within that margin. Signs are counted likewise. A percentage is null where the mean size is within the margin. Agreement between methods doesn't show that they're right.", "quantities": [{"quantity": "the reaction's enthalpy at 298 K, in kJ/mol", "methods_and_checks": [{"for": ["Ti(OMe)3(OtBu)", "Zr(OMe)3(OtBu)", "Hf(OMe)3(OtBu)"], "about": "Single points, in Gaussian bases, on PBE0-D3(BJ) structures, with shared vibrational and spin–orbit terms. CCSD(T) is in a triple-zeta basis, with MP2's correction to quadruple zeta. A member may never have been made. The check that follows covers only the members that are marked as within it. On 30 measured transition metals' bond enthalpies (nearly all to F, Cl or methyl, and none of them to Zr or Hf), ωB97M-V is off by a mean of 18 kJ/mol (4.8%), and passes the marks that were set beforehand."}, {"for": ["Si(OMe)3(OtBu)"], "about": "Single points, in Gaussian bases, on PBE0-D3(BJ) structures, with shared vibrational and spin–orbit terms. CCSD(T) is in a triple-zeta basis, with MP2's correction to quadruple zeta. A member may never have been made. The check that follows covers only the members that are marked as within it. On 36 measured main-group bond enthalpies (nearly all to H, halogens or alkyls, and none of them to Ga or In), ωB97M-V is off by a mean of 10 kJ/mol (3.1%), and passes the marks that were set beforehand."}], "members": [{"member": "Ti(OMe)3(OtBu)", "note": "ωB97M-V's reaction energy is 29 kJ/mol below CCSD(T)'s 424 (both electronic), so the main value is unsure.", "ωB97M-V": 385.4, "PBE0-D3(BJ)": 384.8, "r²SCAN-D4": 405.7, "ωB97M(2)": 405.9, "CCSD(T)": 414.1}, {"member": "Zr(OMe)3(OtBu)", "ωB97M-V": 477.9, "PBE0-D3(BJ)": 460.2, "r²SCAN-D4": 454.7, "ωB97M(2)": 480.8, "CCSD(T)": 486.3}, {"member": "Hf(OMe)3(OtBu)", "ωB97M-V": 496.0, "PBE0-D3(BJ)": 475.0, "r²SCAN-D4": 470.7, "ωB97M(2)": 498.7, "CCSD(T)": 509.2}, {"member": "Si(OMe)3(OtBu)", "ωB97M-V": 532.5, "PBE0-D3(BJ)": 497.9, "r²SCAN-D4": 491.3, "ωB97M(2)": 529.5, "CCSD(T)": 534.4}], "agreement": {"margin": 4.0, "all methods": {"on_each_member's_sign": {"agree": 4, "disagree": 0}, "on_each_pair's_order": {"agree": 6, "disagree": 0}}, "PBE0-D3(BJ) against ωB97M-V": {"on_each_member's_sign": {"agree": 4, "disagree": 0}, "on_each_pair's_order": {"agree": 6, "disagree": 0}, "mean_difference": -18.5, "mean_absolute_difference_as_percent_of_the_mean_size": 3.9, "mean_absolute_difference_in_changes_between_members_as_percent_of_their_mean_size": 22.9}, "r²SCAN-D4 against ωB97M-V": {"on_each_member's_sign": {"agree": 4, "disagree": 0}, "on_each_pair's_order": {"agree": 6, "disagree": 0}, "mean_difference": -17.3, "mean_absolute_difference_as_percent_of_the_mean_size": 5.8, "mean_absolute_difference_in_changes_between_members_as_percent_of_their_mean_size": 40.6}, "ωB97M(2) against ωB97M-V": {"on_each_member's_sign": {"agree": 4, "disagree": 0}, "on_each_pair's_order": {"agree": 6, "disagree": 0}, "mean_difference": 5.78, "mean_absolute_difference_as_percent_of_the_mean_size": 1.5, "mean_absolute_difference_in_changes_between_members_as_percent_of_their_mean_size": 15.4}, "CCSD(T) against ωB97M-V": {"on_each_member's_sign": {"agree": 4, "disagree": 0}, "on_each_pair's_order": {"agree": 6, "disagree": 0}, "mean_difference": 13.1, "mean_absolute_difference_as_percent_of_the_mean_size": 2.8, "mean_absolute_difference_in_changes_between_members_as_percent_of_their_mean_size": 18.5}}}, {"quantity": "the length of the bond that breaks, in Å", "methods_and_checks": ["Relaxed in PBE0-D3(BJ), in the DFT code. On 33 measured gas-phase bond lengths, PBE0-D3(BJ) is off by a mean of 0.009 Å (0.5%), and passes the marks that were set beforehand."], "members": [{"member": "Ti(OMe)3(OtBu)", "PBE0-D3(BJ)": 1.79}, {"member": "Zr(OMe)3(OtBu)", "PBE0-D3(BJ)": 1.923}, {"member": "Hf(OMe)3(OtBu)", "PBE0-D3(BJ)": 1.913}, {"member": "Si(OMe)3(OtBu)", "PBE0-D3(BJ)": 1.618}]}]}